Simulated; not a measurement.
{"formula": "Ti2Pt2SnGe", "space_group": "Pm", "property": "effective masses", "method": {"name": "r²SCAN without spin–orbit coupling or phonons, as the bare bands' conductivity masses, averaged over each edge's carriers at 300 K", "program": "The DFT code and BoltzTraP2 26.3.1", "known_error": "In our tests against HSE06 with spin–orbit coupling, r²SCAN's mean masses were 8% off for the electrons of 12 semiconductors and 13% off for the holes of nine, which were mostly too light."}, "notes": ["A carrier's mass is the harmonic mean over directions.", "The distance to the next band is the least at one k-point, among the states within 0.1 eV of the edge.", "Spin–orbit coupling on its heavy atoms can change the masses markedly.", "Coordinates of k are in the reciprocal axes of the conventional cell.", "The remaining notes are on the crystal's structure and ground state.", "In an intermetallic compound, boride, carbide or silicide of a transition metal, the gap in r²SCAN can be too wide as well as too narrow.", "With spin–orbit coupling a gap in r²SCAN is usually too narrow, so it needn't be nearer the real one than the gap without."], "caution": "The crystal's structure or ground state is in some doubt; see the notes after the results.", "values": {"electron_mass_mₑ": 0.78, "electron_masses_by_direction_mₑ": {"at 7° from [101]": 0.72, "across that direction": 0.81}, "electron_density_of_states_mass_mₑ": 1.4, "effective_density_of_conduction_states_at_300_K_per_cm3": 4e+19, "conduction_bottom_at": "zone-boundary point k = (0, 0.5, 0)", "distance_to_the_next_conduction_band_eV": 0.0, "hole_mass_mₑ": 1.2, "hole_masses_by_direction_mₑ": {"along b": 1.0, "at 9° from the normal to the bc plane": 1.3, "at 9° from c": 1.6}, "hole_density_of_states_mass_mₑ": 3.4, "effective_density_of_valence_states_at_300_K_per_cm3": 1.6e+20, "valence_top_at": "Γ", "distance_to_the_next_valence_band_eV": 0.0}, "structure": {"cell": {"a": 10.514, "b": 4.29, "c": 10.526, "beta": 109.48}, "sites": [["Ti", "1a", 0, 0, 0], ["Ti", "1a", 0.2435, 0, 0.7521], ["Ti", "1a", 0.4926, 0, 0.4881], ["Ti", "1a", 0.7494, 0, 0.2471], ["Ti", "1b", 0.1206, 0.5, 0.3655], ["Ti", "1b", 0.3693, 0.5, 0.1218], ["Ti", "1b", 0.6267, 0.5, 0.8766], ["Ti", "1b", 0.8681, 0.5, 0.6213], ["Pt", "1a", 0.2421, 0, 0.9986], ["Pt", "1a", 0.4968, 0, 0.7473], ["Pt", "1a", 0.738, 0, 0.4892], ["Pt", "1a", 0.9986, 0, 0.2421], ["Pt", "1b", 0.1192, 0.5, 0.6302], ["Pt", "1b", 0.3688, 0.5, 0.3628], ["Pt", "1b", 0.6299, 0.5, 0.129], ["Pt", "1b", 0.8788, 0.5, 0.8791], ["Sn", "1a", 0.4973, 0, 0.9994], ["Sn", "1a", 0.7478, 0, 0.7465], ["Sn", "1a", 0.9956, 0, 0.496], ["Sn", "1b", 0.3692, 0.5, 0.6192], ["Ge", "1a", 0.2459, 0, 0.2451], ["Ge", "1b", 0.1215, 0.5, 0.8749], ["Ge", "1b", 0.6198, 0.5, 0.3696], ["Ge", "1b", 0.8741, 0.5, 0.1229]], "relaxed_in": "r²SCAN", "starting_structure": "a calculated one from the Open Quantum Materials Database"}, "ground_state": {"method": "r²SCAN", "program": "dft", "energy_above_hull_meV_per_atom": 16, "magnetic_order": "none"}, "notes_on_the_results": {"notes": ["The conduction band comes within 0.02 eV of its bottom at Γ too.", "The remaining notes are on the crystal's structure and ground state.", "The ground state's band edges weren't searched for again with spin–orbit coupling, so its gap with that may be too wide."]}, "run_times": {"this_property": ["r²SCAN single point with band energies, 6 runs (24 atoms, 24 k-points): from 30 s (bands at 39 k-points) to 3.5 min (bands at 320 k-points) on 16 vCPUs (AMD EPYC), summing to 14 min.", "BoltzTraP2, band interpolation and Boltzmann transport (24 atoms, 19 bands, 800 irreducible k-points): 39 s on 4 vCPUs (AMD EPYC).", "Together these used 3.8 vCPU-hours."]}}